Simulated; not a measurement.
{"formula": "Fe2PtCu", "space_group": "I4/mmm", "property": "orbital make-up of the electronic states", "method": {"name": "r²SCAN, with Löwdin's projections of the states", "program": "our DFT code", "known_error": "In our tests on 61 crystals, our DFT code and VASP agreed within 0.05 eV on a centre and 1 point on a share nine times in ten, but another choice of orbitals often changes a share by 10 to 60% of itself, and typically moves a centre by 0.1 eV, or by 0.3 for an early metal's d and 0.7 for a metal's p."}, "notes": ["Our DFT code projects the states on free atoms' orbitals, made orthogonal by Löwdin's method, and our own script averages over energy, so counts and shares are approximate.", "A shell's centre is the mean energy of the middle 80% of its filled states, over all its element's atoms, and its marks are the means around their 10% and 90% points. Its count includes its share of the bonds, so a formally empty shell has one too.", "Energies are from the Fermi level, and states are counted down to −12 eV. A shell may have gaps between its marks, so its centre is a mean and needn't be a level. Weight in a distant band can pull a mark far out, and the centre too.", "Densities of states are of both spins, and are converged to about 5%, except beside narrow peaks and in dips. Those at the Fermi level are averaged over about 0.1 eV, so beside a steep edge they take in its tail.", "The rest of the states lies in shells that aren't named, such as most elements' outer s, or in no orbital, as between the atoms. Most metals' empty p shells aren't projected on, so their neighbours' counts and shares take in part of that weight.", "These states are calculated without spin–orbit coupling, which would split Pt 5d.", "The remaining notes are on the crystal's structure and ground state.", "r²SCAN puts the magnetic metals Cr, Fe and Co too low in energy beside many of their compounds, so one that has been made can seem unstable, most of all where that element is among its competing phases.", "r²SCAN can give a metal moments that are too large, or that the real one lacks, and can choose the wrong order."], "values": {"filled_shells": {"Fe 3d": {"electrons_per_atom": 6.6, "centre_eV": -3.16, "lower_mark_eV": -5.4, "upper_mark_eV": -0.9}, "Pt 5d": {"electrons_per_atom": 9.1, "centre_eV": -4.05, "lower_mark_eV": -5.9, "upper_mark_eV": -1.7}, "Cu 3d": {"electrons_per_atom": 9.7, "centre_eV": -3.38, "lower_mark_eV": -5.1, "upper_mark_eV": -2.1}}, "states_at_the_fermi_level_per_eV_per_atom": 0.57, "mean_states_per_eV_per_atom_in_ranges_from_the_fermi_level": {"−1.5 to 0 eV": 0.68, "−0.3 to 0 eV": 0.51, "0 to 0.3 eV": 0.62, "0 to 1.5 eV": 0.78}, "shares_at_the_fermi_level_percent": {"Fe 3d": 59, "Pt 5d": 14, "Cu 3d": 7, "the rest": 20}, "states_at_the_fermi_level_per_eV_per_atom_of_its_element": {"Fe 3d": 0.68, "Pt 5d": 0.32, "Cu 3d": 0.15}}, "structure": {"cell": {"a": 3.668, "c": 7.667}, "sites": [["Fe", "4d", 0, 0.5, 0.25], ["Pt", "2a", 0, 0, 0], ["Cu", "2b", 0, 0, 0.5]], "relaxed_in": "r²SCAN", "starting_structure": "a calculated one from the Alexandria database"}, "ground_state": {"method": "r²SCAN", "program": "our DFT code", "energy_above_hull_meV_per_atom": 57, "magnetic_order": "ferromagnetic"}, "notes_on_the_results": {"notes": ["Within 1.5 eV of the Fermi level the density of states, per eV and atom and averaged over about 0.1 eV, is highest (1.29) at +1.40 eV. Within 1.5 eV of the Fermi level it is lowest (0.47) at +1.05 eV."]}, "run_times": {"this_property": ["Our DFT code, r²SCAN single point with density of states (4 atoms, 11×11×11 k-mesh, 20×20×20 k-mesh for the density of states, spin-polarised): 19 s on 16 vCPUs (Intel Xeon)."]}}